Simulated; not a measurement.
{"formula": "Hf2V2Rh", "space_group": "I4/mmm", "property": "relaxed structure and formation energy", "method": {"name": "r²SCAN", "program": "dft", "known_error": "On magnetic metals in our tests, it missed measured formation enthalpies by 0.08 eV per atom and volumes by 2% on average. Its competing phases and elements may have used any of our builds. Put on one zero, their energies agreed within 0.13 meV per atom in nine of ten, but about one magnetic run in fifty ended in another state."}, "notes": ["A learned potential took the relaxation's first steps, and DFT finished it. No distortion of lower symmetry was looked for, except any that an order of spins or orbitals brings, so the crystal may be unstable against one.", "The values with spin–orbit coupling rest on a further run, with no atom moved and the spins started along c. All the others leave it out.", "The hull is built from a list of measured and predicted phases of these elements, in the same method. Most of those were relaxed by a learned potential and then loosely by DFT, which in a few left the potential's cell as it was.", "In our tests the cohesive energies of 22 transition metals missed by 0.4 eV per atom on average, and a compound carries its elements' errors in proportion.", "The states at the Fermi level are averaged over about 0.1 eV.", "The formation energy is relative to hcp Hf, bcc V and fcc Rh.", "Our list of phases has no other structure of this formula, so none was compared.", "r²SCAN can give a metal moments that are too large, or that the real one lacks, and can choose the wrong order."], "caution": "Some of these results are doubtful; see the notes after them.", "values": {"formation_energy_eV_per_atom": -0.391, "energy_above_hull_meV_per_atom": 37, "cohesive_energy_eV_per_atom": 5.89, "band_gap_eV": 0.0, "states_at_fermi_level_per_eV_per_atom": 0.77, "unenhanced_sommerfeld_coefficient_mJ_per_K2_per_mol_of_atoms": 1.82, "density_g_per_cm3": 11.11, "volume_Å3_per_atom": 16.79, "magnetic_order": "antiferromagnetic", "kind_of_order_is_decided_in_this_method": true, "net_moment_μB_per_formula_unit": 0.0, "formation_energy_with_spin_orbit_eV_per_atom": -0.398, "band_gap_with_spin_orbit_eV": 0.0, "states_at_fermi_level_with_spin_orbit_per_eV_per_atom": 0.76, "dimensions_of_bonding": 3, "is_polar": false, "nearest_neighbours_Å": {"V–V": 2.64, "Hf–Rh": 2.81}, "neighbours": {"Hf": "4 Rh at 2.81 Å, 5 V (4 at 2.86 and 1 at 3.04 Å) and 5 Hf (4 at 3.24 and 1 at 3.27 Å)", "V": "8 V (4 at 2.64 and 4 at 3.24 Å) and 5 Hf (4 at 2.86 and 1 at 3.04 Å)", "Rh": "8 Hf at 2.81 Å and 4 Rh at 3.24 Å"}, "shortest_distances_of_other_pairs_Å": {"V–Rh": 3.35}, "lowest_mixture_of_other_formulas": [{"formula": "Hf2V3Rh", "space_group": "R-3m", "share_of_atoms": 0.8, "formation_energy_eV_per_atom": -0.376, "structure_is_from": "Alexandria"}, {"formula": "Hf2Rh", "space_group": "Fd-3m", "share_of_atoms": 0.2, "formation_energy_eV_per_atom": -0.639, "structure_is_from": "the Materials Project"}], "energy_above_that_mixture_meV_per_atom": 37}, "structure": {"cell": {"a": 3.236, "c": 16.034}, "sites": [["Hf", "4e", 0, 0, 0.3981], ["V", "4e", 0, 0, 0.2088], ["Rh", "2a", 0, 0, 0]], "relaxed_in": "r²SCAN", "before_relaxation": {"source": "a guess, made by putting other elements into a known structure and scaling its cell", "space_group": "I4/mmm", "cell": {"a": 3.182, "c": 16.107}, "sites": [["Hf", "4e", 0, 0, 0.397], ["V", "4e", 0, 0, 0.2063], ["Rh", "2a", 0, 0, 0]]}}, "notes_on_the_results": {"notes": ["In its magnetic order, a distortion strains the crystal by up to 0.4% and shifts atoms by up to 0.01 Å, which is averaged out in the structure that is given."]}, "run_times": {"relaxation_and_ground_state": ["The learned potential PET-OMat, first guess at the structure, which DFT may not use (5 atoms): 13 s on 4 vCPUs (AMD EPYC).", "r²SCAN single point, 12 runs: from 6 s (5 atoms, 512 k-points, light settings) to 33 s (10 atoms, 256 k-points, spin-polarised, light settings) on 4 vCPUs (AMD EPYC), summing to 3.7 min.", "r²SCAN single point, 8 runs (spin-polarised): from 12 s (10 atoms, 288 k-points, light settings) to 72 s (20 atoms, 288 k-points) on 16 vCPUs (AMD EPYC), summing to 4.1 min.", "r²SCAN relaxation, 2 runs (5 atoms, 512 k-points, spin-polarised): 23 s (6 steps) and 38 s (9 steps) on 4 vCPUs (AMD EPYC).", "r²SCAN relaxation, 4 runs (spin-polarised): from 31 s (10 atoms, 224 k-points, 8 steps) to 57 s (20 atoms, 108 k-points, 7 steps) on 16 vCPUs (AMD EPYC), summing to 2.9 min.", "r²SCAN single point with band energies (20 atoms, 288 k-points, bands at 142 k-points, spin-polarised): 1.9 min on 16 vCPUs (AMD EPYC).", "r²SCAN single point with density of states (20 atoms, 80 k-points, 640-point k-mesh for the density of states, spin-polarised): 51 s on 16 vCPUs (AMD EPYC).", "r²SCAN+SOC single point with density of states (20 atoms, 80 k-points, 640-point k-mesh for the density of states): 4.2 min on 16 vCPUs (AMD EPYC).", "Together these used 4.1 vCPU-hours."]}}